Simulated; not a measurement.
{"formula": "BaPd2S4", "space_group": "P2_1/m", "property": "point defect", "of": {"defect": "Br on S's site", "site": ["S", "2e", 0.7964, 0.25, 0.5094]}, "method": {"name": "r²SCAN supercell at one k-point, searched from several starting structures in PBEsol, corrected for its size, and set against HSE06's band edges", "program": "VASP 6.6.1, with our DFT code for the band edges and the permittivity, and pydefect 0.10.1 for the correction", "known_error": "Twenty donors' levels were 0.15 eV from measured ones on average, but the seven deeper than 0.1 eV were 0.4 off and the worst 1.4; formation energies were 0.5 eV off for Schottky and Frenkel pairs, nearly all in halides, and a like calculation of neutral oxygen vacancies was 0.8 eV off."}, "notes": ["Br₂ is taken as no richer than at 1000 K and 1 bar, and all else is at 0 K.", "Only the nearest neighbours are listed, so longer bonds may be left out."], "values": {"host_band_gap_eV": 1.78, "stable_charges": [1, 0, -1], "transition_levels": [{"charges": "+1/0", "above_valence_band_eV": 0.86, "below_conduction_band_eV": 0.92}, {"charges": "0/-1", "above_valence_band_eV": 1.37, "below_conduction_band_eV": 0.41}], "formation_energy_with_fermi_level_at_valence_band_top_eV": {"+1": 0.34, "0": 1.21, "-1": 2.58}, "formation_energy_with_fermi_level_in_mid_gap_eV": 1.21, "growth_for_these_energies": {"favours_the_defect": "most", "chemical_potentials_from_elements_at_0_K_eV": {"Br": -1.32, "S": -0.1}, "in_equilibrium_with": ["solid PdS from the Materials Project", "solid BaBr₂ from the Materials Project"]}, "unpaired_electrons": {"+1": 0, "0": 1, "-1": 0}, "capture_of_a_carrier": {"charge_before": 1, "captures": "electron", "zero_phonon_line_eV": 0.92, "relaxation_energy_eV": 0.37, "mean_phonon_energy_meV": 18, "huang_rhys_factor": 20.7, "classical_barrier_to_nonradiative_capture_eV": 0.21, "emission_peak_if_radiative_eV": 0.55, "emission_width_at_300_K_eV": 0.33}}, "structure": {"cell": {"a": 6.753, "b": 6.82, "c": 7.269, "beta": 110.05}, "sites": [["Ba", "2e", 0.285, 0.25, 0.4945], ["Pd", "2a", 0, 0, 0], ["Pd", "2e", 0.517, 0.25, 0.0109], ["S", "2e", 0.0263, 0.25, 0.7876], ["S", "2e", 0.7964, 0.25, 0.5094], ["S", "4f", 0.3675, 0.0046, 0.1443]], "relaxed_in": "r²SCAN", "starting_structure": "a calculated one from the Materials Project"}, "ground_state": {"method": "r²SCAN", "program": "our DFT code", "energy_above_hull_meV_per_atom": 0, "magnetic_order": "none"}, "notes_on_the_results": {"notes": ["Charges from +1 to −1 were calculated, in a supercell of 56 atoms whose images lie 10.5 Å apart. There, at one mean-value k-point, away from Γ, VASP relaxed 13 defect structures with PBEsol, and then, with r²SCAN, the best at each charge that the defect held. A relaxation stops, often at its first step in the second functional, once it is predicted to gain under 4 meV more in the first or 8 meV in the second, and that gain is counted. One that runs out of steps may have up to 50 meV left. The size correction (after Kumagai and Oba) uses a static permittivity of 12.5 to 15.5 by axis. Of three sites it is on the one that is lowest at a charge of +1, by 0.65 and 1.07 eV in PBEsol. Its other charges were started only there, and on another site its levels may differ.", "Aligned by the mean electrostatic potential, HSE06's valence-band top lies 0.50 eV below r²SCAN's, and its conduction-band bottom 0.21 eV above r²SCAN's, whose gap is 1.07 eV with the supercell's settings. Unless it is said below, a deep level stays put while those edges move, so its depth changes by that edge's shift.", "At a charge of +1, it has 1 S at 2.65 Å and 1 Pd at 3.09 Å, where S had 1 S at 2.09 Å, and lies 0.4 Å off the site. At a charge of 0, with one unpaired electron and 47% of the atoms' spin on one S, it has 1 Pd at 2.95 Å, 3 S at 2.95 to 3.38 Å and 3 Ba at 3.27 to 3.54 Å, where S had 1 S at 2.09 Å and 3 Ba at 3.34 to 3.45 Å, and lies 0.7 Å off the site. At a charge of −1, it has 1 Pd at 2.83 Å, 3 S at 3.06 to 3.37 Å and 1 Ba at 3.15 Å, where S had 1 S at 2.09 Å and 1 Ba at 3.34 Å, and lies 1.0 Å off the site.", "At a charge of +1 the defect can capture an electron from the conduction-band bottom, which frees 0.92 eV. The atoms then move, by 4.5 amu^½ Å in mass-weighted distance, and give 0.37 eV to phonons, so the emission peaks at 0.55 eV. Of that relaxation, 0.07 eV is the correction for the cell's size, mostly for the ions' polarisation beyond it. The motion and its forces are only those within the cell. By the forces that set off that motion, the phonons' mean energy is 18 meV, and so the Huang–Rhys factor is 21. That makes the band 0.19 eV wide at half its height in the cold, and 0.33 eV at 300 K. The two states' parabolas cross 0.21 eV up, which is the classical barrier to capture without light. Any error in HSE06's gap passes into these energies. Stiff modes rule the phonons' mean energy, so the Huang–Rhys factor is a lower bound. In our tests in GaN, this method's emission peaks were 0.15 to 0.9 eV too low.", "The remaining notes are on the crystal's structure and ground state.", "At its size, the gap in r²SCAN is typically 20 to 40% too narrow, by our tests, and can be under half the real one."]}, "run_times": {"this_property": ["Our DFT code, r²SCAN single point (14 atoms, 36 k-points): 8 s on 4 vCPUs (AMD EPYC).", "Our DFT code, HSE06 single point with band energies (14 atoms, 48 k-points, bands at 3 k-points): 3.5 min on 16 vCPUs (AMD EPYC).", "Our DFT code, r²SCAN single point with band energies (14 atoms, 72 k-points, bands at 4 k-points): 13 s on 4 vCPUs (AMD EPYC).", "Our DFT code, r²SCAN DFPT Γ-point phonons, permittivity and Born charges with their ground state (14 atoms, 72 k-points, further k-points of its own for the field's response): 58 s on 16 vCPUs (AMD EPYC).", "pydefect, finite-size charge corrections, 13 runs: 2 to 3 s each on 4 vCPUs (AMD EPYC), summing to 28 s.", "Its runs, timed or not, include those on the perfect crystal, and any on an element, but not those behind its hull of competing phases."]}}